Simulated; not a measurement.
{"formula": "HgCl2", "space_group": "Pnma", "property": "Bader charges", "method": {"name": "r²SCAN+rVV10, with Bader's analysis of the density", "program": "our DFT code", "known_error": "In our tests on over 100 crystals, our DFT code's and VASP's mean charges of an element differed by 0.01 e in the median, and by about 0.3 e at most, in perchlorates, where our DFT code's match a calculation with all the electrons."}, "notes": ["A Bader charge is not an oxidation state: in a salt it's usually smaller, and in an alloy it also counts how the atoms share the space.", "Our own script averages the atoms' charges, and gives any maximum of the density on a bond between two like atoms of a non-metal or metalloid to those atoms.", "The values leave out spin–orbit coupling.", "The remaining notes are on the crystal's structure and ground state.", "In a crystal of molecules, the gap in r²SCAN+rVV10 was typically 35 to 45% narrower than by G₀W₀ in our tests."], "values": {"mean_charges_e": {"Hg": 0.89, "Cl": -0.45}, "mean_basin_volumes_Å3": {"Hg": 23.2, "Cl": 28.0}}, "structure": {"cell": {"a": 12.642, "b": 5.863, "c": 4.27}, "sites": [["Hg", "4c", 0.1249, 0.25, 0.0463], ["Cl", "4c", 0.2675, 0.25, 0.3831], ["Cl", "4c", 0.4833, 0.25, 0.7941]], "relaxed_in": "r²SCAN+rVV10", "starting_structure": "a measured one from the Crystallography Open Database"}, "ground_state": {"method": "r²SCAN+rVV10", "program": "our DFT code", "energy_above_hull_meV_per_atom": 0, "magnetic_order": "none"}, "run_times": {"this_property": ["Our DFT code, r²SCAN+rVV10 single point with Bader charges (12 atoms, 150 k-points): 35 s on 4 vCPUs (Intel Xeon)."]}}